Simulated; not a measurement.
{"formula": "FeIr", "space_group": "R-3m", "property": "altermagnetism and spin splitting", "method": {"name": "r²SCAN", "program": "dft", "known_error": "Its classing of a given order agreed with a second analysis for all 137 antiferromagnets in our tests, so it is as sure as the calculated order and structure."}, "notes": ["The values leave out spin–orbit coupling.", "The remaining notes are on the crystal's structure and ground state.", "r²SCAN puts the magnetic metals Cr, Fe and Co too low in energy beside many of their compounds, so one that has been made can seem unstable, most of all where that element is among its competing phases.", "r²SCAN can give a metal moments that are too large, or that the real one lacks, and can choose the wrong order."], "structure": {"cell": {"a": 2.69, "c": 12.742}, "sites": [["Fe", "3a", 0, 0, 0], ["Ir", "3b", 0, 0, 0.5]], "relaxed_in": "r²SCAN", "starting_structure": "a calculated one from the Materials Project"}, "values": {"is_altermagnet": false, "largest_spin_moment_within_a_sphere_μB": 3.06}, "ground_state": {"method": "r²SCAN", "program": "dft", "energy_above_hull_meV_per_atom": 80, "magnetic_order": "antiferromagnetic"}, "notes_on_the_results": {"notes": ["In the calculated order, spins are parallel out to 2.69 Å, and opposed in all of the Fe–Fe pairs at 4.52 Å and in none at 4.66 Å. The real crystal's pattern can be another.", "It isn't an altermagnet, since a translation takes one spin's atoms to the other's, which makes the two spins' bands the same at every k-point. None of the orders that were searched is one.", "The remaining notes are on the crystal's structure and ground state.", "The crystal lies 80 meV per atom above another structure of this formula, one built by analogy with a form of FeRh, in space group Pm-3m."]}}